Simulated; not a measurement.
{"title": "B₂H₆(g) → BH₃* + BH₃(g), at two neighbouring rebonded atoms at a step's foot (bare Si and bare Ge) on otherwise H-covered Si(001)-2×1 with rebonded SB steps", "sort": "dissociative adsorption", "process": "epitaxy on Si from the vapour, or its doping, pretreatment or contamination", "equation": "B₂H₆(g) → BH₃* + BH₃(g)", "surface": "H-covered Si(001)-2×1 with rebonded SB steps: a strip of the top layer, three dimers long, that repeats every eight surface spacings. The steps cross its dimer rows, and the lower terrace's first atoms are bonded to their edges. Each dangling bond bears H, except at the reacting site. The site is two neighbouring rebonded atoms at a step's foot (Si and Ge), which are bare. What it costs to uncover a site isn't counted. In the equation, * marks a group on the surface.", "molecules": ["diborane"], "series": [{"series": "dissociative adsorption, as the face changes (reaction: B₂H₆(g) → BH₃* + BH₃(g); crystal: Si; cover of the other sites: H; site's atoms: Si and Ge)", "what_changes": "the face", "here": "(001)-2×1 with rebonded SB steps, at two neighbouring rebonded atoms at a step's foot (bare Si and bare Ge)"}, {"series": "dissociative adsorption, as the site's atoms change (reaction: B₂H₆(g) → BH₃* + BH₃(g); crystal: Si; face: (001)-2×1 with rebonded SB steps; cover of the other sites: H; site: two neighbouring rebonded atoms at a step's foot)", "what_changes": "the site's atoms", "here": "at two neighbouring rebonded atoms at a step's foot (bare Si and bare Ge)"}, {"series": "dissociative adsorption, as the reaction changes (crystal: Si; face: (001)-2×1 with rebonded SB steps; cover of the other sites: H; at two neighbouring rebonded atoms at a step's foot (bare Si and bare Ge))", "what_changes": "the reaction", "here": "B₂H₆(g) → BH₃* + BH₃(g)"}], "method": {"slab": "The slab has 7 atomic layers, and was built at the bulk's r²SCAN+rVV10 lattice constants. Its lowest two layers are held, as is the underside's ending of H. The top's reconstruction and cover were chosen, and weren't tested against others. For this record DFT relaxed all but the 128 held atoms of the slab's 294 (GeSi₂₀₃H₉₀), in a periodic cell of 15.37 by 30.75 Å at 90° (4.73 nm²) that is 25 Å high.", "dft": "Plane-wave PAW DFT in our DFT code, with a cutoff of 510 eV (around which the plane waves fade out), the single k-point (0.25, 0.25), Gaussian smearing of 0.02 eV and a dipole correction. Each gas is one molecule in a box, at the same cutoff. Structures were converged on r²SCAN+rVV10's own forces, to 0.03 eV/Å unless a doubt says otherwise, by our optimiser, in which a learned potential only chooses the next point. Each energy is then a single point with a search for lower electronic states, magnetic ones included. The values in HSE06-D3(BJ), rev-vdW-DF2 and RPBE are such single points on r²SCAN+rVV10's structures, and not those methods' own minima or saddles. RPBE has no dispersion term, so can put a state that dispersion binds, as it does a large adsorbed molecule, far too high.", "search": "Paths were searched with the potential PET-MAD (PET-MAD-S 1.6, learned from r²SCAN without spin), with D3(BJ) added. From 2 choices of reacting atoms it relaxed 404 poses with the bonds half made, tried to climb from 66 of them to saddles, and drove the bonds from 30 other starts, and found 25 paths, repeats included. The choices were of these sorts: one BH₃ stays on the Si atom; one BH₃ stays on the Ge atom. 5 of the lowest paths were then tried in DFT. A path, or another reaction altogether, may exist.", "zero_point_terms": "They are harmonic, from the vibrations of 12 atoms at and around the reacting bonds, with all the others held. Each is for r²SCAN+rVV10's own states, and needn't suit a method whose value is between others. "}, "known_errors": ["This sort of step missed our check against measurements. Against 3 measured activation energies of hydrides' and HCl's sticking on Si(001) and Ge(001), with zero-point terms added and the lowest of our mechanisms for each, r²SCAN+rVV10 was off by 0.33 eV on average (98% of their mean size), and too low in each. On the same structures the error was 0.26 eV (77%) in HSE06-D3(BJ), 0.21 eV (62%) in rev-vdW-DF2, 0.19 eV (57%) in RPBE. An apparent activation energy of sticking is only a rough measure of the saddle's energy from the gas.", "In 94 random steps of this kind, a second search with two to four times the tries found a path more than 0.1 eV lower, or one with no barrier, in 6, where barriers averaged 1.0 eV. Six slower ones hadn't ended, and neither search can find a mechanism that wasn't among its routes.", "On our structures, mostly of non-metals, VASP's single points repeated 133 of r²SCAN+rVV10's barriers to 0.008 eV on average (1% of their mean size), and 159 reaction energies to 0.012 eV (1%). A finer k-mesh moved such values by under 0.01 eV on average (under 1%), and by 0.17 eV at most.", "Energies are electronic ones, extrapolated to no smearing, with no zero-point, thermal or entropy terms and no spin–orbit coupling. They hold for this slab and coverage, and the slab's size wasn't varied for this case."], "doubts": ["Some of these results are doubtful; see the notes after them."], "reacting_bonds": {"where_the_product's_search_began": "one BH₃ stays on the Si atom", "bonds_to_form": ["B295–Si23"], "bonds_to_break": ["B295–B296", "B295–H297", "B296–H298"]}, "outcome": "No path for this step was found, so the barrier is unknown. One search ended thus: “The search hadn't ended after 540 DFT calculations.” The product is the lowest that a separate search with the potential found, relaxed by DFT.", "values": [{"quantity": "barrier", "definition": "No path was found.", "eV": null}, {"quantity": "adsorption energy", "definition": "The energy of the adsorbed complex less that of the reactants apart. It's negative where the gas binds, before it reacts. Only places near the reacting sites were searched.", "eV": {"r²SCAN+rVV10": -0.28, "HSE06-D3(BJ)": -0.38, "rev-vdW-DF2": -0.5, "RPBE": -0.02}, "agreement": "The slab's 3 methods with dispersion agree on the sign, and span 0.22 eV, or 79% of r²SCAN+rVV10's value.", "zero_point_term_to_add_eV": {"r²SCAN+rVV10": 0.02}}, {"quantity": "reaction energy", "definition": "The energy of the products apart less that of the reactants apart. It's negative where the step releases energy.", "eV": {"r²SCAN+rVV10": 0.57, "HSE06-D3(BJ)": 0.56, "rev-vdW-DF2": 0.43, "RPBE": 0.65}, "agreement": "The slab's 3 methods with dispersion agree on the sign, and span 0.14 eV, or 25% of r²SCAN+rVV10's value. RPBE, without dispersion, has the same sign as r²SCAN+rVV10.", "zero_point_term_to_add_eV": {"r²SCAN+rVV10": -0.25}}], "notes": ["HSE06-D3(BJ)'s values are less sure, since the program warned of the adsorbed complex (dispersion reference change)."], "states": {"about": "All of these are r²SCAN+rVV10's, unless a key names another method. An atom's number is its place in the cell, and a bonded neighbour is any atom within about 1.3 times the sum of the covalent radii, which at a saddle can be a mere contact. Energies count from the surface before the step, with any arriving gas far away. Stiff vibrations are the harmonic ones above 1300 cm⁻¹, of the atoms around the reacting bonds alone. Bader's charges are left out where their basins were doubtful, and on a slab with covalent bonds between like atoms, where their signs can mislead. Löwdin's are on another scale, and are too positive by the electrons that their orbitals miss, as their mean shows. Atoms' moments are Hirshfeld's. A slab's gap and edges are those of the whole thin slab at its k-points, surface states and underside included, so they aren't the material's own. Those points omit Γ, so they can overstate even the slab's gap, and serve only to compare states. Where a molecule has no bound empty level, its LUMO is a state of its box. The dipole is the whole cell's, and is positive where its positive end is on top.", "in_order": [{"state": "the surface before the step", "is": "a minimum", "bonded_neighbours_Å": {"Si23": "Si55 2.37, Si54 2.38, Si27 2.51"}, "loewdin_charges_e": {"Si23": 0.04, "mean of all atoms": 0.04}, "moments_muB": {"cell": 0.0, "Si23": -0.58, "Ge24": 0.53}, "gap_eV": {"r²SCAN+rVV10": 1.03, "HSE06-D3(BJ)": 1.36}, "band_edges_from_the_vacuum_eV": {"r²SCAN+rVV10": {"highest_filled": -5.07, "lowest_empty": -4.04}, "HSE06-D3(BJ)": {"highest_filled": -5.24, "lowest_empty": -3.88}}, "dipole_e_Å": 0.46}, {"state": "the arriving gas", "is": "a molecule of B₂H₆", "lengths_Å": {"B295–B296": 1.75, "B295–H297": 1.31, "B296–H298": 1.31}, "stiff_vibrations_per_cm": [1711, 1884, 2027, 2189, 2600, 2614, 2691, 2706], "bonded_neighbours_Å": {"B295": "H299 1.19, H300 1.19, H298 1.31, H297 1.31, B296 1.75", "B296": "H302 1.19, H301 1.19, H297 1.31, H298 1.31, B295 1.75", "H297": "B296 1.31, B295 1.31", "H298": "B295 1.31, B296 1.31"}, "loewdin_charges_e": {"B295": -0.15, "B296": -0.15, "H297": 0.21, "H298": 0.21, "mean of all atoms": 0.05}, "homo_lumo_gap_eV": {"r²SCAN+rVV10": 6.54, "HSE06-D3(BJ)": 7.48}}, {"state": "the adsorbed complex", "is": "a minimum off the path, the lowest that was found with the gas whole, which may lie at another site", "energy_eV": -0.28, "lengths_Å": {"B295–B296": 1.74, "B295–H297": 1.31, "B296–H298": 1.33, "H299–Si23": 1.84, "B295–Si23": 2.72}, "stiff_vibrations_per_cm": [1639, 1813, 2063, 2158, 2230, 2621, 2692, 2724], "bonded_neighbours_Å": {"Si23": "H299 1.84, Si55 2.35, Si54 2.38, Si27 2.49", "B295": "H300 1.18, H299 1.24, H298 1.30, H297 1.31, B296 1.74", "B296": "H301 1.19, H302 1.19, H298 1.33, H297 1.33, B295 1.74", "H297": "B295 1.31, B296 1.33", "H298": "B295 1.30, B296 1.33", "H299": "B295 1.24, Si23 1.84"}, "loewdin_charges_e": {"Si23": 0.28, "B295": -0.12, "B296": -0.14, "H297": 0.24, "H298": 0.21, "H299": 0.06, "mean of all atoms": 0.04}, "gap_eV": {"r²SCAN+rVV10": 1.09, "HSE06-D3(BJ)": 1.45}, "dipole_e_Å": 0.7, "other_bonds_since_the_reactants": "Si23–H299 formed"}, {"state": "the surface after the step", "is": "a minimum", "lengths_Å": {"B295–Si23": 2.07}, "stiff_vibrations_per_cm": [1457, 2503, 2593], "bonded_neighbours_Å": {"Si23": "B295 2.07, Si55 2.36, Si54 2.46, Si27 2.51", "B295": "H300 1.20, H299 1.20, H298 1.50, Si23 2.07", "H298": "B295 1.50, Ge24 1.70"}, "loewdin_charges_e": {"Si23": 0.19, "B295": -0.39, "H298": 0.02, "mean of all atoms": 0.04}, "gap_eV": {"r²SCAN+rVV10": 1.41, "HSE06-D3(BJ)": 1.84}, "band_edges_from_the_vacuum_eV": {"r²SCAN+rVV10": {"highest_filled": -5.34, "lowest_empty": -3.93}, "HSE06-D3(BJ)": {"highest_filled": -5.57, "lowest_empty": -3.73}}, "dipole_e_Å": 0.33, "other_bonds_since_the_reactants": "Ge24–H298 formed"}, {"state": "the leaving gas", "is": "a molecule of BH₃", "stiff_vibrations_per_cm": [2563, 2691, 2692], "bonded_neighbours_Å": {"B296": "H301 1.19, H302 1.19, H297 1.19", "H297": "B296 1.19"}, "loewdin_charges_e": {"B296": 0.02, "H297": 0.06, "mean of all atoms": 0.05}, "homo_lumo_gap_eV": {"r²SCAN+rVV10": 6.27, "HSE06-D3(BJ)": 7.17}}]}, "structures": {"about": "Positions in Å of the reacting groups and the atoms that hold them, with the vacuum along +z. The slab is periodic in its plane, so two bonded atoms may be printed a cell apart. The minima and saddles are r²SCAN+rVV10's.", "the surface before the step": "Si23 7.69 10.65 13.68; Ge24 11.52 10.62 13.78; Si27 7.75 13.16 13.56; Si54 5.75 9.87 12.55; Si55 9.59 9.81 12.54", "the surface after the step": "Si23 7.91 10.62 13.83; Ge24 11.31 10.66 13.64; Si27 7.77 13.12 13.57; Si54 5.86 9.87 12.68; Si55 9.51 9.87 12.26; B295 9.04 9.91 15.41; H298 10.46 10.23 15.05; H299 9.15 8.71 15.40; H300 9.06 10.48 16.46"}, "notes_on_the_results": {"doubts": ["One of the potential's lowest adsorbed complexes reacted as DFT relaxed it, by this step or another, so there may be a way with no barrier, or a deeper well before the saddle."]}, "run_times": ["relaxations with the learned potential PET-MAD and D3(BJ) (294 atoms): 78 s on 8 vCPUs (Intel Xeon).", "r²SCAN+rVV10 relaxation in our DFT code, with the learned potential PET-MAD choosing the steps, 16 runs (294 to 302 atoms): 287 to 4,053 s each on 16 vCPUs (AMD EPYC, Intel Xeon).", "a run of our DFT code that needed more memory, 26 runs (294 to 302 atoms): 164 to 1,822 s each on 16 vCPUs (AMD EPYC, AMD EPYC 9755, Intel Xeon, Intel Xeon Platinum 8375C).", "r²SCAN+rVV10 single point in our DFT code, with a search for lower electronic states, 18 runs (294 to 302 atoms): 283 to 1,590 s each on 32 vCPUs (AMD EPYC, Intel Xeon, Intel Xeon 6975P-C).", "search for the step's paths with the learned potential PET-MAD and D3(BJ), 2 runs (302 atoms): 15,160 to 25,866 s each on 16 vCPUs (AMD EPYC, Intel Xeon).", "r²SCAN+rVV10 relaxation of a molecule in our DFT code, with the learned potential PET-MAD choosing the steps, 2 runs (4 to 8 atoms): 18 to 22 s each on 8 vCPUs (AMD EPYC).", "r²SCAN+rVV10 single point of a molecule in our DFT code, with a search for lower electronic states, 2 runs (4 to 8 atoms): 19 to 26 s each on 8 vCPUs (AMD EPYC).", "r²SCAN+rVV10 search for saddles and their ends in our DFT code, with the learned potential PET-MAD choosing the steps, 2 runs (302 atoms): 26,154 to 41,660 s each on 32 vCPUs (AMD EPYC).", "r²SCAN+rVV10 relaxation in our DFT code, with the learned potential PET-MAD choosing the steps, 2 runs (302 atoms): 648 to 931 s each on 32 vCPUs (AMD EPYC).", "search for the lowest product with the learned potential PET-MAD and D3(BJ) (302 atoms): 663 s on 16 vCPUs (AMD EPYC).", "rev-vdW-DF2 single point of a molecule in our DFT code, with a search for lower electronic states, 2 runs (4 to 8 atoms): 9 to 15 s each on 8 vCPUs (AMD EPYC, Intel Xeon).", "RPBE single point of a molecule in our DFT code, with a search for lower electronic states, 2 runs (4 to 8 atoms): 6 to 8 s each on 8 vCPUs (AMD EPYC, Intel Xeon).", "HSE06-D3(BJ) single point of a molecule in our DFT code, with a search for lower electronic states, 2 runs (4 to 8 atoms): 13 to 16 s each on 8 vCPUs (AMD EPYC, Intel Xeon).", "rev-vdW-DF2 single point in our DFT code, with a search for lower electronic states, 4 runs (294 to 302 atoms): 149 to 666 s each on 32 vCPUs (AMD EPYC, Intel Xeon).", "RPBE single point in our DFT code, with a search for lower electronic states, 4 runs (294 to 302 atoms): 383 to 931 s each on 16 vCPUs (AMD EPYC, Intel Xeon).", "HSE06-D3(BJ) single point in our DFT code, with a search for lower electronic states (294 atoms): 44 s on one H200.", "HSE06-D3(BJ) single point in our DFT code, with a search for lower electronic states, 3 runs (298 to 302 atoms): 50 to 56 s each on one H100.", "r²SCAN+rVV10 force constants by finite differences in our DFT code, 4 runs (294 to 302 atoms): 1,686 to 13,309 s each on 16 vCPUs (AMD EPYC, Intel Xeon).", "r²SCAN+rVV10 force constants by finite differences in our DFT code, 2 runs (4 to 8 atoms): 65 to 83 s each on 8 vCPUs (AMD EPYC, Intel Xeon)."]}